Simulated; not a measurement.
{"formula": "C16H11Cl3O5", "space_group": "P-1", "property": "spin–orbit splittings at the band edges", "method": {"name": "r²SCAN with spin–orbit coupling", "program": "dft", "known_error": "In our tests on 11 semiconductors with no atom heavier than tellurium, r²SCAN's split-off energies were typically 5% under the measured ones (in Carrier and Wei, arXiv:cond-mat/0403409), while its gaps are usually too narrow, and its spin splittings have had only one test against measurement (Sakano et al., arXiv:1205.3005)."}, "notes": ["The bands, and so the gap, were made self-consistent with spin–orbit coupling, with no atom moved.", "The crystal has an inversion, which with time reversal keeps every level twofold, so no band's spins are split.", "Coordinates of k are in the reciprocal axes of the conventional cell."], "caution": "The crystal's structure or ground state is in some doubt; see the notes after the results.", "values": {"r²SCAN_gap_without_the_coupling_eV": 1.59, "r²SCAN_gap_with_the_coupling_eV": 1.59, "valence_top_at": "near k = (0.5, 0, 0.25)", "conduction_bottom_at": "zone-boundary point k = (0, 0.5, 0)", "valence_spin_splitting_meV": 0, "valence_spin_splitting_coefficient_α_eV_Å": 0, "conduction_spin_splitting_meV": 0, "conduction_spin_splitting_coefficient_α_eV_Å": 0}, "structure": {"cell": {"a": 6.922, "b": 7.966, "c": 14.288, "alpha": 74.59, "beta": 80.69, "gamma": 88.94}, "sites": [["C", "2i", 0.0145, 0.1977, 0.3503], ["C", "2i", 0.0104, 0.7256, 0.4617], ["C", "2i", 0.0222, 0.6898, 0.369], ["C", "2i", 0.0253, 0.1578, 0.261], ["C", "2i", 0.1222, 0.849, 0.889], ["C", "2i", 0.1279, 0.8021, 0.7939], ["C", "2i", 0.1283, 0.2643, 0.6862], ["C", "2i", 0.15, 0.7173, 0.613], ["C", "2i", 0.1577, 0.1917, 0.5033], ["C", "2i", 0.166, 0.6787, 0.5186], ["C", "2i", 0.1742, 0.1467, 0.4082], ["C", "2i", 0.2894, 0.7181, 0.7584], ["C", "2i", 0.2926, 0.184, 0.6497], ["C", "2i", 0.301, 0.6721, 0.67], ["C", "2i", 0.3076, 0.1487, 0.5577], ["C", "2i", 0.4536, 0.6858, 0.138], ["H", "2i", -0.005, 0.062, 0.0994], ["H", "2i", 0.1162, 0.2917, 0.7572], ["H", "2i", 0.1529, 0.0919, 0.235], ["H", "2i", 0.261, 0.9102, 0.8908], ["H", "2i", 0.1013, 0.732, 0.9509], ["H", "2i", 0.2663, 0.5875, 0.3816], ["H", "2i", 0.4111, 0.6876, 0.7987], ["H", "2i", 0.4369, 0.0877, 0.53], ["H", "2i", 0.4597, 0.6485, 0.2161], ["H", "2i", 0.4428, 0.5692, 0.5771], ["H", "2i", 0.4666, 0.927, 0.324], ["O", "2i", 0.1757, 0.6099, 0.3325], ["O", "2i", 0.3157, 0.0656, 0.3806], ["O", "2i", 0.3163, 0.6038, 0.4868], ["O", "2i", 0.4341, 0.142, 0.705], ["O", "2i", 0.4574, 0.5851, 0.6424], ["Cl", "2i", 0.3198, 0.5232, 0.1103], ["Cl", "2i", 0.3016, 0.2939, 0.9264], ["Cl", "2i", 0.3359, 0.8874, 0.1097]], "relaxed_in": "r²SCAN+rVV10", "starting_structure": "a measured one from the Crystallography Open Database"}, "ground_state": {"method": "r²SCAN+rVV10", "program": "dft", "energy_above_hull_meV_per_atom": 233, "magnetic_order": "none"}, "notes_on_the_results": {"notes": ["Without the coupling, neither edge is a threefold level that lies clear of the other bands, so no split-off energy is given.", "The remaining notes are on the crystal's structure and ground state.", "In our tests on crystals of molecules, so narrow a gap in r²SCAN+rVV10 was typically 25 to 40% narrower than HSE06's, which may itself be too narrow."]}, "run_times": {"this_property": ["r²SCAN single point, 2 runs (70 atoms): 15 s (18 k-points) and 38 s (60 k-points) on 16 vCPUs (Intel Xeon).", "r²SCAN single point with band energies, 3 runs (70 atoms, 18 k-points): from 14 s (bands at 15 k-points) to 59 s (bands at 94 k-points) on 16 vCPUs (Intel Xeon), summing to 1.9 min.", "r²SCAN+SOC single point with band energies (70 atoms, 18 k-points, with a search for the band edges over many further k-points): 58 s on 16 vCPUs (Intel Xeon).", "Together these used 59 vCPU-minutes."]}}